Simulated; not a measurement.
{"formula": "Cu2MgO4", "space_group": "Pbcm", "property": "Bader charges", "method": {"name": "r²SCAN, with Bader's analysis of the density", "program": "our DFT code", "known_error": "In our tests on over 100 crystals, our DFT code's and VASP's mean charges of an element differed by 0.01 e in the median, and by about 0.3 e at most, in perchlorates, where our DFT code's match a calculation with all the electrons."}, "notes": ["Sites are numbered by element in the order of the structure's list, and are given only where an element's atoms differ by 0.05 e or more.", "A Bader charge is not an oxidation state: in a salt it's usually smaller, and in an alloy it also counts how the atoms share the space.", "Our own script averages the atoms' charges, and gives any maximum of the density on a bond between two like atoms of a non-metal or metalloid to those atoms.", "The remaining notes are on the crystal's structure and ground state.", "In our tests on oxides and fluorides of Cu or Ag that is beyond divalent, the gap in r²SCAN was typically 45 to 65% narrower than HSE06's, which may itself be too wide."], "structure": {"cell": {"a": 3.053, "b": 9.854, "c": 9.059}, "sites": [["Cu", "8e", 0.1494, 0.1148, 0.0696], ["Mg", "4d", 0.3808, 0.8479, 0.25], ["O", "4c", 0.4978, 0.25, 0], ["O", "4d", 0.1237, 0.2005, 0.25], ["O", "8e", 0.1301, 0.0447, 0.6168]], "relaxed_in": "r²SCAN", "starting_structure": "a calculated one from the Materials Project"}, "values": {"mean_charges_e": {"Cu": 1.31, "Mg": 1.78, "O": -1.1}, "charges_of_unlike_sites_e": {"O1": -1.04, "O2": -1.18, "O3": -1.09}, "mean_basin_volumes_Å3": {"Cu": 8.5, "Mg": 4.9, "O": 11.6}}, "ground_state": {"method": "r²SCAN", "program": "our DFT code", "energy_above_hull_meV_per_atom": 12, "magnetic_order": "none"}, "run_times": {"this_property": ["Our DFT code, r²SCAN single point with Bader charges (28 atoms, 144 k-points): 14 s on 16 vCPUs (AMD EPYC)."]}}